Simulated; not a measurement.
{"formula": "RbAg2Br4", "space_group": "P4_2/mmc", "property": "electric field gradients and quadrupole couplings", "method": {"name": "r²SCAN+rVV10", "program": "dft", "known_error": "In our tests on 74 crystals, 83 quadrupole couplings of various elements lay typically 10% from the measured ones, and within 25% four times in five, though small ones can be far off."}, "notes": ["The gradients are for atoms at rest. Vzz is the tensor's principal value of largest size. A coupling is the size of eQVzz/h, for the isotope's tabulated quadrupole moment Q (Stone, IAEA, INDC(NDS)-0833, 2021). A site's number counts its element's sites in the structure's order."], "caution": "Some of these results are doubtful; see the notes after them.", "structure": {"cell": {"a": 7.546, "c": 8.674}, "sites": [["Rb", "2e", 0, 0, 0.25], ["Ag", "2b", 0.5, 0.5, 0], ["Ag", "2c", 0, 0.5, 0], ["Br", "8q", 0.2481, 0.255, 0]], "relaxed_in": "r²SCAN+rVV10", "starting_structure": "a calculated one from the Alexandria database"}, "values": {"sites": {"Rb": {"Vzz_1e21_V_per_m2": 0.5, "asymmetry": 0.0, "isotope": "87Rb", "quadrupole_coupling_size_MHz": 1.61, "highest_NQR_line_MHz": 0.805}, "Ag1": {"Vzz_1e21_V_per_m2": 11.6, "asymmetry": 0.01}, "Ag2": {"Vzz_1e21_V_per_m2": 9.03, "asymmetry": 0.01}, "Br": {"Vzz_1e21_V_per_m2": -21.5, "asymmetry": 0.53, "Vzz_axis": "along c", "isotope": "79Br", "quadrupole_coupling_size_MHz": 161, "highest_NQR_line_MHz": 84.0}}}, "ground_state": {"method": "r²SCAN+rVV10", "program": "dft", "energy_above_hull_meV_per_atom": 130, "magnetic_order": "none"}, "notes_on_the_results": {"notes": ["By Löwdin's projections, Br's p orbital along the axis of Vzz holds 1.97 electrons, and the two across it 1.78 each on average. These counts move charge from anions to cations, so they compare only between sites with like neighbours, and to about 0.03 electron. In our tests an imbalance of under 0.2 electron followed the gradient poorly.", "At Rb, Ag1 and Ag2, a coarser mesh of k-points may change the gradient by up to a quarter, or by 0.04 × 10²¹ V/m² where it is small.", "The remaining notes are on the crystal's structure and ground state.", "Another structure of this formula, one from Alexandria in space group C2/c, lies 42 meV per atom below the crystal.", "By the formula's charges, there are holes on its Ag or its anions, which r²SCAN+rVV10 may spread too far. So the real crystal may have moments or a gap, as most other salts with such holes do in our calculations."]}, "run_times": {"this_property": ["r²SCAN+rVV10 single point with electric field gradients, 2 runs (14 atoms): 9 s (360 k-points) and 13 s (192 k-points) on 16 vCPUs.", "r²SCAN+rVV10 single point (14 atoms, 192 k-points, spin-polarised): 30 s on 16 vCPUs (AMD EPYC).", "Together these used 14 vCPU-minutes."]}}